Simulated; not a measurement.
{"formula": "BaTh2S5", "space_group": "P2_1/c", "property": "orbital make-up of the electronic states", "method": {"name": "r²SCAN+rVV10, with Löwdin's projections of the states", "program": "our DFT code", "known_error": "In our tests on 61 crystals, our DFT code and VASP agreed within 0.05 eV on a centre and 1 point on a share nine times in ten, but another choice of orbitals often changes a share by 10 to 60% of itself, and typically moves a centre by 0.1 eV, or by 0.3 for an early metal's d and 0.7 for a metal's p."}, "notes": ["Our DFT code projects the states on free atoms' orbitals, made orthogonal by Löwdin's method, and our own script averages over energy, so counts and shares are approximate.", "A shell's centre is the mean energy of the middle 80% of its filled states, over all its element's atoms, and its marks are the means around their 10% and 90% points. Its count includes its share of the bonds, so a formally empty shell has one too.", "Energies are from the valence-band top, and states are counted down to −12 eV, or −17 for Ba 5p, Th 6d and S 3p. A shell may have gaps between its marks, so its centre is a mean and needn't be a level. Weight in a distant band can pull a mark far out, and the centre too.", "The shares of the highest filled and the lowest empty state are means over any states that are degenerate with them. Those within 0.3 eV can differ, since a flatter band nearby can outweigh that state.", "In reality the 5f states of Th are much changed by spin–orbit coupling and by correlation, which are left out, so their figures are only a rough guide.", "The rest of the states lies in shells that aren't named, such as most elements' outer s, or in no orbital, as between the atoms. Most metals' empty p shells aren't projected on, so their neighbours' counts and shares take in part of that weight.", "The empty d shell of Ba is projected on for the shares, and not for the counts.", "The d shells of Ba and Th are wide enough to take in part of the neighbours' states, so their weight in the filled states can be too high.", "The f shell of Th is empty in the free atom, so its count is mixed in from other states, and its weight in the filled states depends much on the projection.", "r²SCAN puts the empty f levels of Th too low, so their share of the lowest empty states can be too high.", "These states are calculated without spin–orbit coupling, which would split Ba 5p, Th 5f and Th 6d.", "The remaining notes are on the crystal's structure and ground state.", "The gap in r²SCAN+rVV10 is typically 20 to 30% too narrow, by our tests."], "structure": {"cell": {"a": 8.628, "b": 7.648, "c": 12.095, "beta": 90.34}, "sites": [["Ba", "4e", 0.0093, 0.0509, 0.3319], ["Th", "4e", 0.252, 0.5695, 0.491], ["Th", "4e", 0.4983, 0.5213, 0.1784], ["S", "4e", 0.0374, 0.1764, 0.0778], ["S", "4e", 0.2725, 0.6913, 0.7165], ["S", "4e", 0.2831, 0.1658, 0.812], ["S", "4e", 0.2882, 0.5474, 0.9981], ["S", "4e", 0.4593, 0.1608, 0.1003]], "relaxed_in": "r²SCAN+rVV10", "starting_structure": "a calculated one from the Materials Project"}, "values": {"filled_shells": {"Ba 5p": {"electrons_per_atom": 6.0, "centre_eV": -12.17, "lower_mark_eV": -12.9, "upper_mark_eV": -11.0}, "Th 6d": {"electrons_per_atom": 2.2, "centre_eV": null, "lower_mark_eV": null, "upper_mark_eV": -1.3}, "Th 5f": {"electrons_per_atom": 0.6, "centre_eV": -1.59, "lower_mark_eV": -5.1, "upper_mark_eV": -0.5}, "S 3p": {"electrons_per_atom": 4.7, "centre_eV": -1.99, "lower_mark_eV": -3.6, "upper_mark_eV": -0.6}}, "shares_within_0.3_eV_of_the_valence_band_top_percent": {"S 3p": 86, "Th 5f": 7, "Th 6d": 3, "Ba 5d": 1, "the rest": 3}, "shares_within_0.3_eV_of_the_conduction_band_bottom_percent": {"Th 6d": 40, "Th 5f": 29, "Ba 5d": 15, "S 3p": 7, "the rest": 9}, "shares_of_the_highest_filled_state_percent": {"S 3p": 89, "Th 5f": 6, "Th 6d": 2, "Ba 5d": 1, "the rest": 3}, "shares_of_the_lowest_empty_state_percent": {"Th 6d": 39, "Th 5f": 24, "Ba 5d": 21, "S 3p": 6, "the rest": 10}}, "ground_state": {"method": "r²SCAN+rVV10", "program": "our DFT code", "energy_above_hull_meV_per_atom": 0, "magnetic_order": "none"}, "notes_on_the_results": {"notes": ["Part of Th 6d lies far down, among the s bands, which pull its lower mark down to −11.6 eV, and can pull its centre too, which comes out at −3.85 eV, so neither is given as a value.", "The highest energy at which Ba 5p holds most of the states is −11.99 eV, with no empty range between that and the next filled states."]}, "run_times": {"this_property": ["Our DFT code, r²SCAN+rVV10 single point with density of states, 2 runs (32 atoms, 36 k-points, 280-point k-mesh for the density of states): 2.2 to 2.5 min each on 16 vCPUs (AMD EPYC).", "Of these, the runs added for the analysis of the shells (methods run: r²SCAN+rVV10) used 40 vCPU-minutes.", "Of these, the runs added for the analysis of the band edges (methods run: r²SCAN+rVV10) used 36 vCPU-minutes.", "A calculation may also rest on runs that weren't added for it."]}}